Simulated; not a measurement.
{"formula": "Ba6InN", "space_group": "C2/m", "property": "electric field gradients and quadrupole couplings", "method": {"name": "r²SCAN+rVV10", "program": "dft", "known_error": "These runs use the DFT code's usual PAW data, as the ground state did."}, "notes": ["The gradients are for atoms at rest. Vzz is the tensor's principal value of largest size. A coupling is the size of eQVzz/h, for the isotope's tabulated quadrupole moment Q (Stone, IAEA, INDC(NDS)-0833, 2021). A site's number counts its element's sites in the structure's order.", "Spin–orbit coupling is left out, which can move the gradients at and beside In. In our tests it moved some heavy elements' by next to nothing, and Bi's in Bi₂Se₃ by over half.", "The gradients are those of the magnetic state, whose order, uneven filling of the orbitals or slight distortion can give a site a gradient or an asymmetry that the structure's symmetry forbids. Where it makes a site's atoms differ, the largest is given. An NQR line leaves out the hyperfine field of that order, which would split it.", "The remaining notes are on the crystal's structure and ground state.", "r²SCAN+rVV10 can give a metal moments that are too large, or that the real one lacks, and can choose the wrong order."], "caution": "Some of these results are doubtful; see the notes after them.", "values": {"sites": {"Ba1": {"Vzz_1e21_V_per_m2": 9.43, "asymmetry": 0.95, "isotope": "137Ba", "quadrupole_coupling_size_MHz": 53.8, "highest_NQR_line_MHz": 30.7}, "Ba2": {"Vzz_1e21_V_per_m2": 9.71, "asymmetry": 0.8, "isotope": "137Ba", "quadrupole_coupling_size_MHz": 55.4, "highest_NQR_line_MHz": 30.5}, "In": {"Vzz_1e21_V_per_m2": -7.88, "asymmetry": 0.65, "Vzz_axis": "at 34° to its shortest bond (to Ba)", "isotope": "115In", "quadrupole_coupling_size_MHz": 147, "highest_NQR_line_MHz": 23.7}, "N": {"Vzz_1e21_V_per_m2": -0.85, "asymmetry": 0.16, "isotope": "14N", "quadrupole_coupling_size_MHz": 0.42, "highest_NQR_line_MHz": 0.332}}}, "structure": {"cell": {"a": 9.111, "b": 10.909, "c": 7.079, "beta": 106.38}, "sites": [["Ba", "4i", 0.2189, 0, 0.5663], ["Ba", "8j", 0.11, 0.3301, 0.7808], ["In", "2a", 0, 0, 0], ["N", "2d", 0, 0.5, 0.5]], "relaxed_in": "r²SCAN+rVV10", "starting_structure": "a calculated one from the Alexandria database"}, "ground_state": {"method": "r²SCAN+rVV10", "program": "dft", "energy_above_hull_meV_per_atom": null, "magnetic_order": "ferromagnetic", "kind_of_order_is_decided_in_this_method": false}, "notes_on_the_results": {"notes": ["At Ba1, Ba2 and N, a coarser mesh of k-points may change the gradient by up to a quarter, or by 0.04 × 10²¹ V/m² where it is small.", "Where the asymmetry is near 1, Vzz's sign and axis say little.", "The remaining notes are on the crystal's structure and ground state.", "The crystal's structure is within 0.1 Å of space group R-3m.", "The crystal's strongest bonds, judged by their lengths, formed layers before its relaxation, and now form a three-dimensional network.", "The magnetic order is undecided, since a rougher run with opposed spins, which are slight within the atomic spheres, ended near or below parallel spins and wasn't followed up.", "We don't give the energy above the hull, which is in doubt."]}, "run_times": {"this_property": ["r²SCAN+rVV10 single point with electric field gradients (8 atoms, 1,200 k-points, spin-polarised): 3.6 min on 16 vCPUs (Intel Xeon).", "r²SCAN+rVV10 single point with electric field gradients on a coarser k-mesh as a check (8 atoms, 576 k-points, spin-polarised): 1.9 min on 16 vCPUs (Intel Xeon).", "Together these used 88 vCPU-minutes."]}}